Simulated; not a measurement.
{"formula": "NdAuAs2", "space_group": "Pnma", "property": "plasma frequency and Fermi velocity", "method": {"name": "r²SCAN", "program": "Our DFT code and BoltzTraP2 26.3.1", "known_error": "In our tests on 28 metals, its plasma frequencies missed the measured ones by 13% in the median and were mostly too high, most of all in the magnets Fe and FeSn, at 1.7 and 2.6 times the measured."}, "notes": ["BoltzTraP2 interpolated the bands from 290 irreducible k-points. The sums over the Fermi surface are at 300 K, without spin–orbit coupling. The plasma frequency is Drude's, unscreened. All electrons are taken to have one mean free path λ, which isn't calculated. Correlations that make electrons heavier are left out.", "The remaining notes are on the crystal's structure and ground state.", "Nd is calculated as trivalent, with its 4f electrons held in the core, so their moment and levels are left out. Its PAW file is pslibrary's, regenerated with an added f projector that was set by agreement with VASP.", "The ground state's values with spin–orbit coupling are our DFT code's without it, plus the changes that VASP finds in r²SCAN, since our DFT code can't add it with our PAW files that hold 4f electrons in the core."], "structure": {"cell": {"a": 20.925, "b": 4.044, "c": 4.148}, "sites": [["Nd", "4c", 0.1172, 0.25, 0.2211], ["Au", "4c", 0.2454, 0.25, 0.6646], ["As", "4c", 0.0024, 0.25, 0.6938], ["As", "4c", 0.3405, 0.25, 0.2287]], "relaxed_in": "r²SCAN", "starting_structure": "a calculated one from the Materials Project"}, "values": {"plasma_frequency_eV": 2.29, "rms_fermi_velocity_1e5_m_per_s": 6.29, "resistivity_times_mean_free_path_1e-16_ohm_m2": 62.5, "lowest_plasma_frequency_eV": 1.03, "highest_plasma_frequency_eV": 3.22, "resistivity_times_mean_free_path_along_best_axis_1e-16_ohm_m2": 34.3, "resistivity_times_mean_free_path_along_worst_axis_1e-16_ohm_m2": 268}, "ground_state": {"method": "r²SCAN", "program": "our DFT code", "energy_above_hull_meV_per_atom": 42, "magnetic_order_without_4f_moments": "none"}, "notes_on_the_results": {"notes": ["The plasma frequency is 3.22 eV along b, 2.08 along c and 1.03 along a, with a root mean square of 2.29. On their own k-mesh, these sums have 0.11 states per eV and atom at the Fermi level.", "The resistivity times λ is 34.3 × 10⁻¹⁶ Ω m² along b, 66.0 along c and 268 along a, with a harmonic mean of 62.5."]}, "run_times": {"this_property": ["Our DFT code, r²SCAN single point with band energies, 5 runs (16 atoms, 128 k-points): from 19 s (bands at 60 k-points) to 38 s (bands at 320 k-points) on 16 vCPUs (AMD EPYC), summing to 2.5 min.", "BoltzTraP2, band interpolation and Boltzmann transport, 3 runs (16 atoms): from 5 s (8 bands, 134 irreducible k-points) to 9 s (8 bands, 290 irreducible k-points) on 4 vCPUs (Intel Xeon), summing to 20 s.", "Together these used 42 vCPU-minutes."]}}